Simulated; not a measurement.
{"formula": "La3MgPd2", "space_group": "P4/mmm", "property": "Bader charges", "method": {"name": "r²SCAN, with Bader's analysis of the density", "program": "our DFT code", "known_error": "In our tests on over 100 crystals, our DFT code's and VASP's mean charges of an element differed by 0.01 e in the median, and by about 0.3 e at most, in perchlorates, where our DFT code's match a calculation with all the electrons."}, "notes": ["Sites are numbered by element in the order of the structure's list, and are given only where an element's atoms differ by 0.05 e or more.", "A Bader charge is not an oxidation state: in a salt it's usually smaller, and in an alloy it also counts how the atoms share the space.", "Our own script averages the atoms' charges, and gives any maximum of the density on a bond between two like atoms of a non-metal or metalloid to those atoms.", "Electrons between the atoms, as in an electride, count as an atom's unless the density has a maximum there."], "values": {"mean_charges_e": {"La": 1.17, "Mg": -0.46, "Pd": -1.52}, "charges_of_unlike_sites_e": {"La1": 1.39, "La2": 1.06}, "mean_basin_volumes_Å3": {"La": 25.5, "Mg": 29.3, "Pd": 28.4}}, "structure": {"cell": {"a": 3.726, "c": 11.706}, "sites": [["La", "1a", 0, 0, 0], ["La", "2g", 0, 0, 0.3025], ["Mg", "1d", 0.5, 0.5, 0.5], ["Pd", "2h", 0.5, 0.5, 0.1598]], "relaxed_in": "r²SCAN", "starting_structure": "a calculated one from the Alexandria database"}, "ground_state": {"method": "r²SCAN", "program": "our DFT code", "energy_above_hull_meV_per_atom": 90, "magnetic_order": "none"}, "run_times": {"this_property": ["Our DFT code, r²SCAN single point with Bader charges (6 atoms, 588 k-points): 15 s on 4 vCPUs (AMD EPYC)."]}}